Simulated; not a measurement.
{"formula": "FeCoRh", "space_group": "I4mm", "property": "magnetic ground state among collinear orders", "method": {"name": "r²SCAN", "program": "dft", "known_error": "On metals of V to Ni other than oxides and halides in our tests, it told rightly whether a magnet has a net moment or is an antiferromagnet in 82 of 96, made strong magnets' net moments 14% too large on average, and gave moments to 13 of 22 that have no magnetic order. Its competing phases and elements may have used any of our builds. Put on one zero, their energies agreed within 0.13 meV per atom in nine of ten, but about one magnetic run in fifty ended in another state."}, "notes": ["The moments are spins alone, and a site's is that within a sphere whose radius is about 0.4 of its atom's shortest bond.", "Moments that are too large can reverse the polarisation's sign, as they do in iron.", "r²SCAN puts the magnetic metals Cr, Fe and Co too low in energy beside many of their compounds, so one that has been made can seem unstable, most of all where that element is among its competing phases.", "In our tests r²SCAN made most magnetic metals' net moments too large, a few by over half. A weak moment can be several times too large, and even a large one may not be real."], "caution": "Some of these results are doubtful; see the notes after them.", "values": {"magnetic_order": "ferromagnetic", "kind_of_order_is_decided_in_this_method": true, "net_moment_μB_per_formula_unit": 5.95, "magnetisation_T": 1.85, "site_moments_μB": {"Fe": 3.17, "Co": 2.09, "Rh": 0.96}, "spin_polarisation_at_fermi_level_percent": -56, "list_of_orders": [{"order": "parallel spins", "energy_meV_per_magnetic_atom": 0}, {"order": "spins opposed in none of the Co–Fe pairs at 2.45 Å and all at 3.12 Å", "energy_meV_per_magnetic_atom": 147}, {"order": "spins opposed in 1/4 of the Co–Fe pairs at 2.45 Å and none at 3.12 Å", "energy_meV_per_magnetic_atom": 228}, {"order": "spins opposed in half of the Co–Fe pairs at 2.45 Å and none at 3.12 Å", "energy_meV_per_magnetic_atom": 337}, {"order": "spins opposed in all of the Co–Fe pairs at 2.45 Å and none at 3.12 Å (1.4 μB on Co)", "energy_meV_per_magnetic_atom": 470}, {"order": "Co opposed to Fe (spins opposed in all of the Co–Fe pairs at 2.45 Å and all at 3.12 Å) (1.5 μB on Co)", "energy_meV_per_magnetic_atom": 492}]}, "structure": {"cell": {"a": 2.9, "c": 8.923}, "sites": [["Fe", "2a", 0, 0, 0], ["Co", "2a", 0, 0, 0.3504], ["Rh", "2a", 0, 0, 0.6721]], "relaxed_in": "r²SCAN", "starting_structure": "a calculated one from the Alexandria database"}, "ground_state": {"method": "r²SCAN", "program": "dft", "energy_above_hull_meV_per_atom": 8}, "notes_on_the_results": {"notes": ["By their coarse meshes of k-points, the list's energies can be several meV off.", "The polarisation is averaged over about 0.1 eV, and is negative since it favours the minority spin.", "This is the lowest state found from 12 collinear starts. The list's distances and energies, per Fe or Co atom, are from rougher runs with fewer k-points, on the structure relaxed from parallel spins. With the two compared states relaxed and with the full k-points, the best other state lies 146 meV per Fe or Co atom higher. The list leaves out further states, from +342 up.", "The ground state leaves out spin–orbit coupling, which is strong on Rh, and can change or remove the moments, and with them the order and any gap."]}}